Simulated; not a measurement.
{"formula": "Rb4KTl3Cl8", "space_group": "R-3m", "property": "Bader charges", "method": {"name": "r²SCAN+rVV10, with Bader's analysis of the density", "program": "our DFT code", "known_error": "In our tests on over 100 crystals, our DFT code's and VASP's mean charges of an element differed by 0.01 e in the median, and by about 0.3 e at most, in perchlorates, where our DFT code's match a calculation with all the electrons."}, "notes": ["A Bader charge is not an oxidation state: in a salt it's usually smaller, and in an alloy it also counts how the atoms share the space.", "Our own script averages the atoms' charges, and gives any maximum of the density on a bond between two like atoms of a non-metal or metalloid to those atoms.", "The values leave out spin–orbit coupling.", "The remaining notes are on the crystal's structure and ground state.", "Without spin–orbit coupling, the gap in r²SCAN+rVV10 of a halide of Tl or Pb is typically about 10% too narrow.", "With spin–orbit coupling a gap in r²SCAN+rVV10 is usually too narrow, so it needn't be nearer the real one than the gap without."], "structure": {"cell": {"a": 9.122, "c": 22.239}, "sites": [["Rb", "3a", 0, 0, 0], ["Rb", "9e", 0.5, 0, 0], ["K", "3b", 0, 0, 0.5], ["Tl", "9d", 0.5, 0, 0.5], ["Cl", "6c", 0, 0, 0.2487], ["Cl", "18h", 0.1644, 0.8356, 0.5808]], "relaxed_in": "r²SCAN+rVV10", "starting_structure": "a calculated one from the Alexandria database"}, "values": {"mean_charges_e": {"Rb": 0.85, "K": 0.86, "Tl": 0.72, "Cl": -0.8}, "mean_basin_volumes_Å3": {"Rb": 28.4, "K": 21.9, "Tl": 33.1, "Cl": 37.0}}, "ground_state": {"method": "r²SCAN+rVV10", "program": "our DFT code", "energy_above_hull_meV_per_atom": 19, "magnetic_order": "none"}, "run_times": {"this_property": ["Our DFT code, r²SCAN+rVV10 single point with Bader charges (16 atoms, 4×4×4 k-mesh): 26 s on 4 vCPUs (Intel Xeon)."]}}